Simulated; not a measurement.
{"formula": "Ba2Pt6AlP", "space_group": "R-3m", "property": "electric field gradients and quadrupole couplings", "method": {"name": "r²SCAN", "program": "dft", "known_error": "In our tests on 74 crystals, 83 quadrupole couplings of various elements lay typically 10% from the measured ones, and within 25% four times in five, though small ones can be far off."}, "notes": ["The gradients are for atoms at rest. Vzz is the tensor's principal value of largest size. A coupling is the size of eQVzz/h, for the isotope's tabulated quadrupole moment Q (Stone, IAEA, INDC(NDS)-0833, 2021).", "Spin–orbit coupling is left out, which can move the gradients at and beside Pt. In our tests it moved some heavy elements' by next to nothing, and Bi's in Bi₂Se₃ by over half."], "caution": "Some of these results are doubtful; see the notes after them.", "structure": {"cell": {"a": 6.545, "c": 17.048}, "sites": [["Ba", "6c", 0, 0, 0.2907], ["Pt", "18h", 0.1378, 0.8622, 0.1169], ["Al", "3a", 0, 0, 0], ["P", "3b", 0, 0, 0.5]], "relaxed_in": "r²SCAN", "starting_structure": "a calculated one from the Alexandria database"}, "values": {"sites": {"Ba": {"Vzz_1e21_V_per_m2": -6.44, "asymmetry": 0.0, "isotope": "137Ba", "quadrupole_coupling_size_MHz": 36.7, "highest_NQR_line_MHz": 18.4}, "Pt": {"Vzz_1e21_V_per_m2": null}, "Al": {"Vzz_1e21_V_per_m2": -4.26, "asymmetry": 0.0, "Vzz_axis": "along c", "isotope": "27Al", "quadrupole_coupling_size_MHz": 15.1, "highest_NQR_line_MHz": 4.53}, "P": {"Vzz_1e21_V_per_m2": 0.05, "asymmetry": 0.0}}}, "ground_state": {"method": "r²SCAN", "program": "dft", "energy_above_hull_meV_per_atom": 36, "magnetic_order": "none"}, "notes_on_the_results": {"notes": ["In 10²¹ V/m², Vzz comes out as −22.2 (asymmetry 0.73) at Pt. That isn't given as a value, since it's what is left of large parts that cancel, on which our codes have disagreed.", "By Löwdin's projections, Al's p orbital along the axis of Vzz holds 0.95 electrons, and the two across it 0.69 each on average. These counts move charge from anions to cations, so they compare only between sites with like neighbours, and to about 0.03 electron. In our tests such counts followed large changes of a gradient, but not always those of about 10%.", "At Ba and P, a coarser mesh of k-points may change the gradient by up to a quarter, or by 0.04 × 10²¹ V/m² where it is small.", "The remaining notes are on the crystal's structure and ground state.", "Spin–orbit coupling takes the ground state's density of states at the Fermi level from 0.31 to 0.40 per eV per atom."]}, "run_times": {"this_property": ["r²SCAN single point with electric field gradients, 2 runs (10 atoms): 12 s (1,024 k-points) and 15 s (2,000 k-points) on 16 vCPUs (AMD EPYC).", "r²SCAN single point (10 atoms, 432 k-points): 24 s on 4 vCPUs (AMD EPYC).", "Together these used 8.8 vCPU-minutes."]}}